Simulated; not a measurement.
{"formula": "C14H14CoN2O4", "space_group": "P-1", "property": "orbital make-up of the electronic states", "method": {"name": "r²SCAN+rVV10, with Löwdin's projections of the states", "program": "our DFT code", "known_error": "In our tests on 61 crystals, our DFT code and VASP agreed within 0.05 eV on a centre and 1 point on a share nine times in ten, but another choice of orbitals often changes a share by 10 to 60% of itself, and typically moves a centre by 0.1 eV, or by 0.3 for an early metal's d and 0.7 for a metal's p."}, "notes": ["Our DFT code projects the states on free atoms' orbitals, made orthogonal by Löwdin's method, and our own script averages over energy, so counts and shares are approximate.", "A shell's centre is the mean energy of the middle 80% of its filled states, over all its element's atoms, and its marks are the means around their 10% and 90% points. Its count includes its share of the bonds, so a formally empty shell has one too.", "What a shell has below the lowest energy that is counted, as in the 2s bands of N, O and F, is left out, so its count can be short.", "Energies are from the valence-band top, and states are counted down to −12 eV. A shell may have gaps between its marks, so its centre is a mean and needn't be a level. Weight in a distant band can pull a mark far out, and the centre too.", "The shares of the highest filled and the lowest empty state are means over any states that are degenerate with them. Those within 0.3 eV can differ, since a flatter band nearby can outweigh that state.", "The rest of the states lies in shells that aren't named, such as most elements' outer s, or in no orbital, as between the atoms. Most metals' empty p shells aren't projected on, so their neighbours' counts and shares take in part of that weight.", "The remaining notes are on the crystal's structure and ground state.", "Without a U, the gap in r²SCAN+rVV10 of a compound with moments on an open d shell can be several times too narrow.", "r²SCAN+rVV10 can choose the wrong magnetic order, or give one to a crystal that really has none."], "values": {"filled_shells": {"N 2p": {"electrons_per_atom": 3.4, "centre_eV": -5.42, "lower_mark_eV": -9.7, "upper_mark_eV": -2.6}, "H 1s": {"electrons_per_atom": 0.6, "centre_eV": -6.58, "lower_mark_eV": -9.7, "upper_mark_eV": -4.4}, "Co 3d": {"electrons_per_atom": 7.2, "centre_eV": -1.86, "lower_mark_eV": -4.8, "upper_mark_eV": -0.1}, "C 2p": {"electrons_per_atom": 2.6, "centre_eV": -6.06, "lower_mark_eV": -9.5, "upper_mark_eV": -2.7}, "O 2p": {"electrons_per_atom": 4.7, "centre_eV": -4.43, "lower_mark_eV": -8.4, "upper_mark_eV": -1.9}}, "shares_within_0.3_eV_of_the_valence_band_top_percent": {"Co 3d": 80, "O 2p": 7, "C 2p": 5, "N 2p": 4, "H 1s": 1, "the rest": 3}, "shares_within_0.3_eV_of_the_conduction_band_bottom_percent": {"C 2p": 65, "N 2p": 26, "Co 3d": 5, "O 2p": 1, "the rest": 3}, "shares_of_the_highest_filled_state_percent": {"Co 3d": 91, "O 2p": 6, "C 2p": 1, "the rest": 1}, "shares_of_the_lowest_empty_state_percent": {"C 2p": 67, "N 2p": 26, "Co 3d": 3, "the rest": 4}}, "structure": {"cell": {"a": 7.8, "b": 8.944, "c": 10.484, "alpha": 109.18, "beta": 99.83, "gamma": 99.99}, "sites": [["N", "2i", 0.158, 0.176, 0.3344], ["N", "2i", 0.1712, 0.7969, 0.9698], ["H", "2i", -0.0183, 0.6262, 0.9964], ["H", "2i", 0.0382, 0.5951, 0.2235], ["H", "2i", 0.0323, 0.9752, 0.6209], ["H", "2i", 0.0439, 0.7678, 0.4014], ["H", "2i", 0.3131, 0.3641, 0.8852], ["H", "2i", 0.3418, 0.3474, 0.3042], ["H", "2i", 0.3489, 0.5725, 0.5186], ["H", "2i", 0.3647, 0.7453, 0.7034], ["H", "2i", 0.3655, 0.9449, 0.9227], ["H", "2i", 0.3454, 0.1199, 0.6165], ["H", "2i", 0.4199, 0.4162, 0.0649], ["H", "2i", 0.4777, 0.2657, 0.9339], ["H", "2i", 0.4888, 0.8356, 0.4731], ["H", "2i", 0.4927, 0.6897, 0.3137], ["Co", "2i", 0.1672, 0.984, 0.155], ["C", "2i", 0.0458, 0.266, 0.5387], ["C", "2i", 0.0513, 0.148, 0.4159], ["C", "2i", 0.0534, 0.5227, 0.8031], ["C", "2i", 0.0635, 0.6466, 0.927], ["C", "2i", 0.1559, 0.4239, 0.5826], ["C", "2i", 0.1607, 0.5523, 0.7153], ["C", "2i", 0.2261, 0.1855, 0.9717], ["C", "2i", 0.2604, 0.3279, 0.3741], ["C", "2i", 0.2629, 0.4531, 0.4948], ["C", "2i", 0.2749, 0.7084, 0.7615], ["C", "2i", 0.2762, 0.8247, 0.8873], ["C", "2i", 0.3669, 0.3178, 0.9633], ["C", "2i", 0.388, 0.887, 0.293], ["C", "2i", 0.4844, 0.1793, 0.6287], ["O", "2i", 0.0948, 0.1108, 0.8674], ["O", "2i", 0.2215, 0.8452, 0.2845], ["O", "2i", 0.2499, 0.1572, 0.0824], ["O", "2i", 0.4446, 0.9816, 0.2343]], "relaxed_in": "r²SCAN+rVV10", "starting_structure": "a measured one from the Crystallography Open Database"}, "ground_state": {"method": "r²SCAN+rVV10", "program": "our DFT code", "energy_above_hull_meV_per_atom": 165, "magnetic_order": "antiferromagnetic"}, "notes_on_the_results": {"notes": ["The remaining notes are on the crystal's structure and ground state.", "Its volume ends 5% smaller than in the measured structure from which it began. The calculation leaves out thermal and zero-point expansion."]}, "run_times": {"this_property": ["Our DFT code, r²SCAN+rVV10 single point with density of states (140 atoms, 3×3×3 k-mesh, 180-point k-mesh for the density of states, spin-polarised): 26 min on 16 vCPUs (AMD EPYC)."]}}